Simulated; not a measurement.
{"formula": "LaGaO3", "space_group": "Pnma", "property": "point defect", "of": {"defect": "Mg on La's site"}, "method": {"name": "r²SCAN supercell at one k-point, searched from several starting structures in PBEsol, corrected for its size, and set against HSE06's band edges", "program": "VASP 6.6.1, with our DFT code for the band edges and the permittivity, and pydefect 0.10.1 for the correction", "known_error": "Twenty-four acceptors' levels were 0.26 eV from measured ones on average, and mostly too deep; formation energies were 0.5 eV off for Schottky and Frenkel pairs, nearly all in halides, and a like calculation of neutral oxygen vacancies was 0.8 eV off."}, "notes": ["Charges from +3 to −1 were calculated, in a supercell of 80 atoms whose images lie 11.0 Å apart. There, at one mean-value k-point, away from Γ, VASP relaxed 13 defect structures with PBEsol, and then, with r²SCAN, the best at each charge that the defect held. A relaxation stops, often at its first step in the second functional, once it is predicted to gain under 4 meV more in the first or 8 meV in the second, and that gain is counted. One that runs out of steps may have up to 50 meV left. The size correction (after Kumagai and Oba) uses a static permittivity of 25 to 31 by axis.", "The remaining notes are on the crystal's structure and ground state.", "The gap in r²SCAN is typically 20 to 30% too narrow, by our tests."], "caution": "Some of these results are doubtful; see the notes after them.", "values": {"host_band_gap_eV": 5.42, "stable_charges": [1, -1], "transition_levels": [{"charges": "+1/-1", "above_valence_band_eV": 0.86, "below_conduction_band_eV": 4.56}], "formation_energy_with_fermi_level_at_valence_band_top_eV": {"+1": 2.23, "-1": 3.96}, "formation_energy_with_fermi_level_in_mid_gap_eV": 1.25, "growth_for_these_energies": {"favours_the_defect": "most", "chemical_potentials_from_elements_at_0_K_eV": {"Mg": -4.85, "La": -7.78}, "in_equilibrium_with": ["O₂ gas at 1000 K and 1 bar", "solid MgO from the Materials Project", "solid MgGa₂O₄ from OQMD"]}}, "structure": {"cell": {"a": 5.501, "b": 7.782, "c": 5.523}, "sites": [["La", "4c", 0.0203, 0.25, 0.4947], ["Ga", "4a", 0, 0, 0], ["O", "4c", -0.0086, 0.25, 0.9307], ["O", "8d", 0.2262, 0.5371, 0.7267]], "relaxed_in": "r²SCAN", "starting_structure": "a measured one from the Crystallography Open Database"}, "ground_state": {"method": "r²SCAN", "program": "our DFT code", "energy_above_hull_meV_per_atom": 0, "magnetic_order": "none"}, "notes_on_the_results": {"notes": ["Aligned by the mean electrostatic potential, HSE06's valence-band top lies 0.76 eV below r²SCAN's, and its conduction-band bottom 0.27 eV above r²SCAN's, whose gap is 4.38 eV with the supercell's settings. Unless it is said below, a deep level stays put while those edges move, so its depth changes by that edge's shift.", "The level (+1/−1) takes more than one electron at once (negative U), and there the charge 0 lies 0.14 eV higher with its hole self-trapped (and its self-interaction taken out).", "At a charge of −1, it has 7 O at 2.08 to 2.95 Å, where La had 9 O at 2.41 to 2.94 Å (of which 2 O are now 2.97 Å away). At a charge of +1, it has 7 O at 2.10 to 2.89 Å, where La had 9 O at 2.41 to 2.94 Å (of which 3 O are now 3.03 to 3.25 Å away), and lies 0.6 Å off the site, and one O atom has moved 1.3 Å off its site.", "The following capture's numbers are only for information, and aren't settled, since one of its two states is never stable. At a charge of 0 the defect can capture an electron from the conduction-band bottom, which frees 4.69 eV. The atoms then move, by 2.5 amu^½ Å in mass-weighted distance, and give 1.14 eV to phonons, so the emission peaks at 3.55 eV. Of that relaxation, 0.32 eV is the correction for the cell's size, mostly for the ions' polarisation beyond it. The motion and its forces are only those within the cell. By the forces that set off that motion, the phonons' mean energy is 52 meV, and so the Huang–Rhys factor is 22. That makes the band 0.57 eV wide at half its height in the cold, and 0.66 eV at 300 K. The two states' parabolas cross 2.8 eV up, which is the classical barrier to capture without light. Any error in HSE06's gap passes into these energies. This capture is at the level (0/−1), 0.73 eV above the valence-band top and 4.69 eV below the conduction-band bottom. That isn't among the levels above, since the state at a charge of 0 misses being stable by 0.14 eV where it comes nearest. In that state the hole traps itself. It is shared by two O, which close from 2.77 to 2.44 Å and hold 40% and 34% of its orbital.", "With the Fermi level at the valence-band top, the formation energy is 3.23 eV at a charge of 0. By these runs that charge is never stable.", "O₂ is taken as no richer than at 1000 K and 1 bar, and all else is at 0 K. With the Fermi level less than 1.46 eV below the conduction-band bottom its energy is below zero, so it would form until it had pushed the Fermi level back.", "Places off the site weren't searched at a charge of −1, and so small an ion may lie lower at one. This Mg has no valence electron left to give once the defect's charge is −1, so at +1 the further holes are on the host's atoms, some of which may have formed a new bond. Only the nearest neighbours are listed, so longer bonds may be left out. HSE06 often makes so wide a gap too narrow, by a few tenths of an eV or, in the widest, by over 2 eV, so levels may lie further from one edge or both than is given, and one just inside the true gap may be missed. The edges' error also passes into the formation energies of charged states, and of those with a shallow or localised carrier."]}, "run_times": {"this_property": ["Our DFT code, r²SCAN single point (20 atoms, 36 k-points): 8 s on 4 vCPUs (AMD EPYC).", "Our DFT code, HSE06 single point with band energies (20 atoms, 24 k-points, bands at 4 k-points): 86 s on 16 vCPUs (AMD EPYC).", "Our DFT code, r²SCAN single point with band energies (20 atoms, 72 k-points, bands at 4 k-points): 15 s on 4 vCPUs (AMD EPYC).", "Our DFT code, r²SCAN DFPT Γ-point phonons, permittivity and Born charges with their ground state (20 atoms, 36 k-points, further k-points of its own for the field's response): 46 s on 16 vCPUs (AMD EPYC).", "pydefect, finite-size charge corrections, 22 runs: 2 to 3 s each on 4 vCPUs (Intel Xeon), summing to 46 s.", "Its runs, timed or not, include those on the perfect crystal, and any on an element, but not those behind its hull of competing phases."]}}